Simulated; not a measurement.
{"property": "adsorption energy", "adsorbate": "EtSH", "adsorbate_name": "ethanethiol", "adsorbate_formula": "C2H6S", "surface": "bare tetragonal SrTiO₃(001), SrO-ended", "series": ["Adsorption of EtSH on bare TiO₂ and SrTiO₃, changing the form and face"], "definition": "The energy of the slab with one adsorbate, less those of the relaxed clean slab and the free adsorbate, so that a negative one means binding. It has no zero-point, thermal or spin–orbit term.", "method": "Plane-wave PAW DFT, with a dipole correction and Gaussian smearing of 0.01 eV, extrapolated to none. r²SCAN+rVV10 relaxed the slabs at a cutoff of 570 eV with a shifted 2×2 mesh. rev-vdW-DF2, RPBE-D3, HSE06-D3 and ωB97M-V are self-consistent single points on those structures, at 510 eV (570 for ωB97M-V). D3 is the dftd3 library's, with zero damping for RPBE and Becke–Johnson damping for HSE06. The free adsorbate is in a box, at Γ, relaxed from a conformer that the learned potential OrbMol chose. The DFT code's cutoffs are the middle of a smooth edge, and its single points have its search for lower electronic states. The slab's runs have no spin, and that with the adsorbate was tested for a magnetic state.", "slab": "The slab was cut from the bulk crystal, with 5 planes, of which the lowest 2 are held. Its back is bare and relaxed. Its cell has 24 Sr, 56 O and 16 Ti, and one adsorbate on one side, which is 0.83 per nm².", "search": "The learned potential PET-MAD with D3 proposed poses from 80 starts and 48 further moves, and a second search proposed other sites for a product. DFT took a few steps in 12 trials, and went on to relax 6. The search was for the whole molecule, and didn't look for its reactions, whose products may lie much lower. Starts were put in contact, so a barrier may lie between the gas and a structure here.", "known_errors": "Against 25 measured energies of small molecules on bare MgO, TiO₂ and ZnO, r²SCAN+rVV10 passed our check. It missed them by 0.12 eV on average (20% of their mean), always binding too strongly, and changes between like cases by 0.08 eV (23%). The other methods' errors in the energies were 9% in rev-vdW-DF2, 17% in RPBE-D3, 24% in HSE06-D3 and 19% in ωB97M-V. None of those adsorbates had S, so this case counts as unchecked. In 76 adsorptions of molecules on silicon and, less often, its oxide and nitride, mostly weak ones, the mean differences from our values corrected to CCSD(T) were 8% (0.05 eV) for r²SCAN+rVV10, 10% for rev-vdW-DF2, 12% for ωB97M-V, 15% for RPBE-D3 and 17% for HSE06-D3. In 70 random cases, two searches that were at least as thorough as this one differed by over 0.05 eV in five (by up to 1.2 eV, or about 50%), and in a sixth only one of them found a minimum with the molecule whole. So a lower structure is missed in a few per cent or more. In 25 cases, 1.3 to 2 times the area moved the energy by 0.02 eV on average (1%), and 0.19 at most. In 27 cases on nine crystalline faces, a slab half as thick again moved it by 0.01 eV on average (1%) and 0.08 at most, but on rutile TiO₂(110) the thickness moved it by up to 0.3 eV (12%).", "notes": ["This slab is the plain cut of the crystal's low-temperature form, and leaves out any reconstruction of the real face."], "adsorption_energy_eV": {"r²SCAN+rVV10": -0.67, "rev-vdW-DF2": -0.59, "RPBE-D3": -0.6, "HSE06-D3": -0.83, "ωB97M-V": -0.66}, "agreement": "The 5 functionals agree on the sign. They span 0.24 eV, or 36% of r²SCAN+rVV10's value.", "lower_product_from_another_start": {"about": "So in r²SCAN+rVV10 the whole adsorbate is at best metastable. The barrier to this wasn't calculated and may be high, and other products may lie lower.", "binding": "It is split into C2H5S (bonded to the surface's Sr) and H (bonded to the surface's O). Within the adsorbate 1 S–H bond opened.", "energy_from_the_same_zero_eV": {"r²SCAN+rVV10": -1.85, "rev-vdW-DF2": -1.65, "RPBE-D3": -1.88, "HSE06-D3": -2.11, "ωB97M-V": -1.88}}, "log10_of_the_desorption_rate_per_s": {"about": "Only an estimate, which takes the binding energy for the barrier. Its prefactor of 1e16 per second is assumed, and could be off by two or three powers of ten. Each 0.1 eV of error in the energy is about another, and r²SCAN+rVV10 mostly binds too strongly, so the true rate is probably higher, and may lie outside the range. A reaction may come first.", "150 °C": {"r²SCAN+rVV10": 8, "range_over_the_functionals": [6, 9]}, "300 °C": {"r²SCAN+rVV10": 10, "range_over_the_functionals": [9, 11]}}, "in_r²SCAN+rVV10": {"geometry": {"about": "A bond here is a distance within 0.4 Å of the sum of two covalent radii, or 0.3 Å with H.", "binding": "Its S is bonded to 1 Sr of the surface.", "bonds_to_the_surface": {"adsorbate S (which had bonds to 1 C and 1 H) to surface Sr (which had bonds to 8 O)": {"ang": [3.18], "bond_index_ICOBI": [0.1]}}, "height_of_its_lowest_S_over_the_outermost_O_and_Sr_ang": 2.54, "angles_free_and_adsorbed_deg": {"at its bonded S": [[96.6], [97.1]]}, "largest_move_in_the_slab_but_for_H_ang": {"O": 0.08}, "shortest_distance_to_its_periodic_images_ang": 7.31}, "parts_of_the_energy_eV": {"straining_the_slab": 0.02, "straining_the_adsorbate": 0.02, "joining_the_two_in_those_shapes": -0.71}, "rVV10's_term_within_the_whole_eV": -0.26, "bader_charges_e": {"net_on_the_adsorbate's_atoms": -0.05, "at_its_closest_bonds_before_and_after": {"adsorbate S (which had bonds to 1 C and 1 H)": [0.0, -0.04], "surface Sr (which had bonds to 8 O)": [1.61, 1.6]}}, "dipole_of_the_free_adsorbate_debye": 1.72, "shift_of_the_vacuum_level_on_adsorption_eV": -0.24, "other_relaxed_structures": [{"binding": "Its S is bonded to 2 Sr of the surface.", "closest_bonds": ["adsorbate S (which had bonds to 1 C and 1 H) to surface Sr (which had bonds to 8 O), 3.17 Å", "adsorbate S (which had bonds to 1 C and 1 H) to surface Sr (which had bonds to 8 O), 3.21 Å"], "energy_from_the_same_zero_eV": -0.59}], "structure": {"about": "In Å, from the slab's nearest atom, with z along the outward normal.", "cell_ang": [[11.005, 0.0, 0.0], [0.0, 11.005, 0.0], [0.0, 0.0, 29.0]], "adsorbate": ["C -1.75 1.22 3.15", "C -0.51 0.36 3.02", "S 0.95 1.29 2.44", "H -2.61 0.59 3.43", "H -1.63 1.98 3.92", "H -1.99 1.74 2.22", "H -0.25 -0.15 3.95", "H -0.62 -0.38 2.22", "H 1.21 1.94 3.60"], "nearest_atoms_of_the_slab": ["O 0.00 0.00 0.00", "O -2.70 2.83 0.00", "Sr -2.71 0.06 -0.21", "Sr 0.04 2.85 -0.18", "Sr 0.04 -2.69 -0.21", "Sr 2.80 0.06 -0.16", "O 2.85 2.86 -0.01", "O -2.69 -2.67 0.00", "Ti 0.04 0.07 -1.92", "O -1.27 1.50 -1.95"]}}, "orbital_levels_from_the_vacuum_eV": {"about": "A thin slab's edges differ from a thick crystal's, and may be those of either face. An empty level within 1.2 eV of the vacuum is left out.", "r²SCAN+rVV10": {"clean_slab_over_the_whole_zone": {"highest_filled": -4.12, "lowest_empty": -1.72}, "free_adsorbate": {"highest_filled": -5.78}, "clean_slab_on_the_mesh": {"highest_filled": -4.13, "lowest_empty": -1.39}, "with_the_adsorbate_on_the_mesh": {"highest_filled": -3.89, "shares_of_those_on_the_adsorbate": [0.0]}}, "HSE06": {"clean_slab_over_the_whole_zone": {"highest_filled": -4.76, "lowest_empty": -1.23}, "free_adsorbate": {"highest_filled": -6.4}, "with_the_adsorbate_on_the_mesh": {"highest_filled": -4.52, "shares_of_those_on_the_adsorbate": [0.0]}}}, "runs_below": "They are those on the slab with its adsorbate, and any that ran out of memory. The references' had like inputs, and are left out with their warnings. The first steps were stopped after six on purpose, which the DFT code can call a failure.", "run_times": ["search for poses with the learned potential PET-MAD-S 1.6.0 and D3 (105 atoms): 1,486 s on 16 vCPUs (AMD EPYC).", "r²SCAN+rVV10 first steps from several poses in the DFT code, 4 runs (105 atoms): 524 to 1,573 s each on 8 vCPUs (AMD EPYC, Intel Xeon).", "r²SCAN+rVV10 relaxation, 6 runs (105 atoms): 113 to 2,865 s each on 8 vCPUs (AMD EPYC, Intel Xeon).", "relaxations with a learned potential, and not DFT (105 atoms): 34 s on one shared H100.", "r²SCAN+rVV10 single point, 3 runs (105 atoms): 246 to 680 s each on 16 vCPUs (AMD EPYC, Intel Xeon).", "rev-vdW-DF2 and RPBE single points, 2 runs (105 atoms): 96 to 117 s each on 8 vCPUs (AMD EPYC).", "run in the DFT code that needed more memory, 4 runs: 1,135 to 1,639 s each on 8 vCPUs (AMD EPYC, Intel Xeon).", "HSE06 single point, 2 runs (105 atoms): 1,262 to 1,328 s each on 16 vCPUs (Intel Xeon).", "ωB97M-V single point (105 atoms): 3,462 s on 16 vCPUs (AMD EPYC).", "run in the DFT code that needed more memory: 2,357 s on 16 vCPUs (AMD EPYC).", "ωB97M-V single point (105 atoms): 2,493 s on 32 vCPUs (AMD EPYC)."]}